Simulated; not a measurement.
{"formula": "V2C", "space_group": "Pbcn", "property": "sound speeds, the Debye temperature, and rough estimates of the thermal conductivity", "method": {"name": "Christoffel's equation for sound, starting from the crystal as relaxed in revTPSS", "program": "VASP 6.6.1", "run_in": "revTPSS", "by_quantity": ["Debye temperature, longitudinal speed of sound, transverse speed of sound: revTPSS, from the elastic constants"], "in_general": "The elastic constants, from strained cells in the ground state's own method, give the speeds and the Debye temperature. Cahill's model gives the conductivity of a glass, and Slack's formula a rough one for the crystal, with no scattering calculated and the anharmonicity guessed from Poisson's ratio. In our test on 51 measured crystals, with r²SCAN's elastic constants, Slack's was typically off by a factor of 2.6, either way. The ground state's own program gives the stresses. Our own scripts fit the elastic constants to them, and apply the published formulas."}, "structure": {"cell": {"a": 4.518, "b": 5.708, "c": 4.992}, "sites": [["V", "8d", 0.2443, 0.1182, 0.0763], ["C", "4c", 0, 0.374, 0.25]], "relaxed_in": "revTPSS", "starting_structure": "a measured one from the Crystallography Open Database"}, "values": {"longitudinal_sound_speed_of_a_polycrystal_in_km/s": 8.54, "shear_sound_speed_of_a_polycrystal_in_km/s": 4.65, "Debye_mean_of_the_sound_speeds_in_km/s": 5.19, "highest_sound_speed_in_any_direction_in_km/s": 8.78, "lowest_sound_speed_in_any_direction_in_km/s": 4.22, "acoustic_impedance_of_a_polycrystal_in_MRayl": 50.2, "Debye_temperature_from_the_elastic_constants_in_K": 700, "least_lattice_thermal_conductivity_at_300_K_by_Cahill's_model_in_W/(m_K)": 1.48, "lattice_thermal_conductivity_at_300_K_by_Slack's_formula_in_W/(m_K)": null}, "notes_on_the_results": {"notes": ["Sound, from the elastic constants by VASP's revTPSS: in a polycrystal 8.54 km/s lengthwise and 4.65 in shear, from a bulk modulus of 258 GPa, a shear modulus of 127 GPa and a density of 5.88 g/cm³. Its acoustic impedance is 50.2 MRayl.", "The three waves' speeds in km/s are 8.57, 4.99 and 4.78 along a; 8.23, 4.99 and 4.51 along b; 8.63, 4.78 and 4.51 along c. Over all directions they range from 4.22 to 8.78.", "Debye temperature: 700 K, from a mean speed of 5.19 km/s, which is over the single crystal's directions and weights the slowest waves most.", "Cahill's model gives 1.48 W/(m K) at 300 K for the conductivity that its lattice would have as a glass, which is roughly the least that it could have.", "In revTPSS it is a metal, whose electrons carry and scatter heat, so Slack's estimate is left out."]}, "run_times": {"this_calculation": ["The learned potential PET-OMat, finite-difference Hessian to precondition DFT's relaxation, 6 runs (12 atoms): 16 to 17 s each on 4 vCPUs (AMD EPYC), summing to 99 s.", "VASP, revTPSS relaxation in a fixed cell for the elastic constants, 6 runs (12 atoms, 1,560 k-points): from 29 min to 44 min (both of those: 4 steps) on 32 vCPUs, summing to 3.6 h.", "Together these used 115 vCPU-hours."]}}